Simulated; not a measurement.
{"formula": "Rh2NbIn", "space_group": "P4/mmm", "property": "relaxed structure and formation energy", "method": {"name": "r²SCAN", "program": "dft", "known_error": "On alloys and other crystals with few anions or none in our tests, it missed measured formation enthalpies by 0.05 eV per atom and volumes by 1.5% on average. Its competing phases and elements may have used any of our builds. Put on one zero, their energies agreed within 0.13 meV per atom in nine of ten, but about one magnetic run in fifty ended in another state."}, "notes": ["A learned potential took the relaxation's first steps, and DFT finished it. No distortion of lower symmetry was looked for, except any that an order of spins or orbitals brings, so the crystal may be unstable against one.", "The hull is built from a list of measured and predicted phases of these elements, in the same method. Most of those were relaxed by a learned potential and then loosely by DFT, which in a few left the potential's cell as it was.", "In our tests the cohesive energies of 22 transition metals missed by 0.4 eV per atom on average, and a compound carries its elements' errors in proportion.", "The states at the Fermi level are averaged over about 0.1 eV."], "values": {"formation_energy_eV_per_atom": -0.497, "energy_above_hull_meV_per_atom": 28, "cohesive_energy_eV_per_atom": 5.42, "band_gap_eV": 0.0, "states_at_fermi_level_per_eV_per_atom": 0.58, "unenhanced_sommerfeld_coefficient_mJ_per_K2_per_mol_of_atoms": 1.36, "density_g_per_cm3": 10.67, "volume_Å3_per_atom": 16.09, "magnetic_order": "none", "dimensions_of_bonding": 3, "is_polar": false, "nearest_neighbours_Å": {"Rh–Nb": 2.76, "Rh–In": 2.81}, "neighbours": {"Rh": "4 Nb at 2.76 Å, 4 In at 2.81 Å and 4 Rh at 2.96 Å [cuboctahedron]", "Nb": "8 Rh at 2.76 Å and 4 Nb at 2.96 Å [cuboctahedron]", "In": "8 Rh at 2.81 Å and 4 In at 2.96 Å [cuboctahedron]"}, "shortest_distances_of_other_pairs_Å": {"Nb–In": 3.69}, "lowest_mixture_of_other_formulas": [{"formula": "NbRh4In3", "space_group": "I4/mmm", "share_of_atoms": 0.667, "formation_energy_eV_per_atom": -0.533, "structure_is_from": "Alexandria"}, {"formula": "Nb2Rh", "space_group": "P4_2/mnm", "share_of_atoms": 0.2, "formation_energy_eV_per_atom": -0.365, "structure_is_from": "Alexandria"}, {"formula": "NbRh3", "space_group": "P6_3/mmc", "share_of_atoms": 0.133, "formation_energy_eV_per_atom": -0.582, "structure_is_from": "the Materials Project"}], "energy_above_that_mixture_meV_per_atom": 9}, "structure": {"cell": {"a": 2.955, "c": 7.371}, "sites": [["Rh", "2g", 0, 0, 0.2447], ["Nb", "1c", 0.5, 0.5, 0], ["In", "1d", 0.5, 0.5, 0.5]], "relaxed_in": "r²SCAN", "before_relaxation": {"source": "a calculated one from the Alexandria database", "space_group": "P4/mmm", "cell": {"a": 2.981, "c": 7.447}, "sites": [["Rh", "2g", 0, 0, 0.2445], ["Nb", "1c", 0.5, 0.5, 0], ["In", "1d", 0.5, 0.5, 0.5]]}}, "notes_on_the_results": {"notes": ["The formation energy is relative to fcc Rh, bcc Nb and tetragonal In.", "The crystal lies 28 meV per atom above another structure of this formula, one from OQMD in space group I4/mmm. That structure has a formation energy of −0.525 eV per atom and 16.0 Å³ per atom, and is listed with 4 atoms in its primitive cell. On its own mesh of k-points, that structure's gap is zero in r²SCAN.", "No lower state came from starting with parallel or opposed spins."]}, "run_times": {"relaxation_and_ground_state": ["The learned potential PET-MAD, first guess at the structure, which DFT may not use (4 atoms): 26 s on 4 vCPUs (AMD EPYC).", "r²SCAN single point, 10 runs: from 6 s (4 atoms, 486 k-points, light settings) to 21 s (8 atoms, 288 k-points, spin-polarised, light settings) on 4 vCPUs (Intel Xeon), summing to 2.0 min.", "r²SCAN relaxation (4 atoms, 588 k-points, 5 steps): 13 s on 4 vCPUs (Intel Xeon).", "r²SCAN relaxation (4 atoms, 3,388 k-points, 5 steps): 8 s on 16 vCPUs (AMD EPYC).", "r²SCAN single point with band energies (4 atoms, 726 k-points, bands at 288 k-points): 12 s on 4 vCPUs (Intel Xeon).", "Together these used 14 vCPU-minutes."]}}